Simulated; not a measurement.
{"formula": "LiYPtSn", "space_group": "F-43m", "property": "elastic stiffness", "method": {"name": "r²SCAN, from the stresses under strains of about 1% with the atoms relaxed, at 0 K", "program": "dft", "known_error": "In our tests of r²SCAN on semiconductors and insulators without moments, the bulk modulus was typically 6% from the measured one (167 crystals), and the shear modulus 4%, mostly too high (57)."}, "notes": ["The constants are the independent ones, in Voigt's notation.", "The first three moduli are a polycrystal's, as Hill's means of Reuss's and Voigt's bounds, and they give the sound speeds and the Debye temperature. The hydrostatic bulk modulus is a single crystal's, in the limit of zero pressure. The minimum conductivity is Cahill's estimate of what vibrations alone would carry in the same solid fully disordered, at high temperature, and isn't the crystal's.", "An elastically stable crystal can still have unstable vibrations.", "The values leave out spin–orbit coupling.", "The remaining notes are on the crystal's structure and ground state.", "In an intermetallic compound, boride, carbide or silicide of a transition metal, the gap in r²SCAN can be too wide as well as too narrow."], "structure": {"cell": {"a": 6.704}, "sites": [["Li", "4a", 0, 0, 0], ["Y", "4c", 0.25, 0.25, 0.25], ["Pt", "4b", 0.5, 0.5, 0.5], ["Sn", "4d", 0.75, 0.75, 0.75]], "relaxed_in": "r²SCAN", "starting_structure": "a calculated one from the Open Quantum Materials Database"}, "values": {"bulk_modulus_GPa": 102, "shear_modulus_GPa": 55.1, "young_modulus_GPa": 140, "poisson_ratio": 0.27, "elastically_stable": true, "elastic_constants_GPa": {"C11": 152, "C12": 77.2, "C44": 71.5}, "density_g_per_cm3": 9.03, "hydrostatic_bulk_modulus_GPa": 102, "bulk_modulus_bounds_GPa": [102, 102], "shear_modulus_bounds_GPa": [52.4, 57.9], "universal_anisotropy_index": 0.52, "bulk_over_shear_modulus": 1.85, "young_moduli_along_x_y_z_GPa": [100.0, 100.0, 100.0], "linear_compressibilities_along_x_y_z_per_TPa": [3.26, 3.26, 3.26], "longitudinal_sound_speed_km_per_s": 4.41, "transverse_sound_speed_km_per_s": 2.47, "mean_sound_speed_km_per_s": 2.75, "debye_temperature_K": 308, "minimum_lattice_thermal_conductivity_W_per_m_K": 0.74}, "ground_state": {"method": "r²SCAN", "program": "dft", "energy_above_hull_meV_per_atom": 0, "magnetic_order": "none"}, "run_times": {"this_property": ["r²SCAN relaxation in a fixed cell for the elastic constants, 2 runs (4 atoms, 9×9×9 k-mesh): 24 s (4 steps) and 26 s (5 steps) on 4 vCPUs (Intel Xeon)."]}}